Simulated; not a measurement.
{"formula": "V2Pd3", "space_group": "I4/mmm", "property": "electric field gradients and quadrupole couplings", "method": {"name": "r²SCAN", "program": "our DFT code", "known_error": "In our tests on 74 crystals, none a known magnet or with a U, 83 quadrupole couplings lay typically 10% from the measured ones, but small ones can be far off, and in four salts with nearly degenerate d orbitals Fe's Mössbauer splittings were mostly 1.6 to 3 times too large."}, "notes": ["The gradients are for atoms at rest. Vzz is the tensor's principal value of largest size. A coupling is the size of eQVzz/h, for the isotope's tabulated quadrupole moment Q (Stone, IAEA, INDC(NDS)-0833, 2021). A site's number counts its element's sites in the structure's order.", "The gradients are those of the magnetic state, whose order, uneven filling of the orbitals or slight distortion can give a site a gradient or an asymmetry that the structure's symmetry forbids. Where it makes a site's atoms differ, the largest is given. An NQR line leaves out the hyperfine field of that order, which would split it.", "The remaining notes are on the crystal's structure and ground state.", "r²SCAN can give a metal moments that are too large, or that the real one lacks, and can choose the wrong order.", "r²SCAN's large moments on V made several metals' volumes over 5% too large in our tests."], "caution": "Some of these results are doubtful; see the notes after them.", "structure": {"cell": {"a": 2.751, "c": 19.212}, "sites": [["V", "4e", 0, 0, 0.3998], ["Pd", "2a", 0, 0, 0], ["Pd", "4e", 0, 0, 0.1956]], "relaxed_in": "r²SCAN", "starting_structure": "a calculated one from the Alexandria database"}, "values": {"sites": {"V": {"Vzz_1e21_V_per_m2": 2.98, "asymmetry": 0.55, "Vzz_axis": "at right angles to c (towards a neighbouring V)", "isotope": "51V", "quadrupole_coupling_size_MHz": 3.75, "highest_NQR_line_MHz": 0.779}, "Pd1": {"Vzz_1e21_V_per_m2": 2.24, "asymmetry": 0.47, "isotope": "105Pd", "quadrupole_coupling_size_MHz": 35.8, "highest_NQR_line_MHz": 10.3}, "Pd2": {"Vzz_1e21_V_per_m2": 3.45, "asymmetry": 0.52, "isotope": "105Pd", "quadrupole_coupling_size_MHz": 55.1, "highest_NQR_line_MHz": 15.8}}}, "ground_state": {"method": "r²SCAN", "program": "our DFT code", "energy_above_hull_meV_per_atom": 36, "magnetic_order": "antiferromagnetic"}, "notes_on_the_results": {"notes": ["By Löwdin's projections, V's d orbitals hold 3.81 electrons, and dxy + dx²−y² − (dxz + dyz)/2 − dz² is +0.17, with z along the axis of Vzz. These counts move charge from anions to cations, so they compare only between sites with like neighbours, and to about 0.03 electron. A positive imbalance makes Vzz more positive, but uneven p orbitals, which aren't counted, often outweigh it.", "The gradient at Pd1 and Pd2 is what is left of large parts that cancel. In our repeats of gradients over 0.3 × 10²¹ V/m² that passed our other checks, our DFT code's and VASP's sizes differed by over a quarter at 3 of 36 sites of Pd and 12 of 55 of Pt.", "At Pd1 and Pd2, a coarser mesh of k-points may change the gradient by up to a quarter, or by 0.04 × 10²¹ V/m² where it is small.", "The remaining notes are on the crystal's structure and ground state.", "In its magnetic order, a distortion strains the crystal by up to 0.8%, which is averaged out in the structure that is given."]}, "run_times": {"this_property": ["Our DFT code, r²SCAN single point with electric field gradients, 2 runs (10 atoms, spin-polarised): 59 s (1,500 k-points) and 2.1 min (3,240 k-points) on 16 vCPUs (AMD EPYC).", "Our DFT code, r²SCAN single point (10 atoms, 784 k-points, spin-polarised): 41 s on 16 vCPUs (AMD EPYC).", "Together these used 61 vCPU-minutes."]}}